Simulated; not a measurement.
{"formula": "BAsO4", "space_group": "I-4", "property": "relaxed structure and formation energy", "method": {"name": "r²SCAN", "program": "dft", "known_error": "On oxides and halides in our tests, it missed measured formation enthalpies by 0.07 eV per atom and volumes by 1% on average. Its competing phases and elements may have used one too. Put on one zero, their energies agreed within 0.13 meV per atom in nine of ten, but about one magnetic run in fifty ended in another state."}, "notes": ["A learned potential took the relaxation's first steps, and DFT finished it. No distortion of lower symmetry was looked for, except any that an order of spins or orbitals brings, so the crystal may be unstable against one.", "The hull is built from a list of measured and predicted phases of these elements, in the same method. Most of those were relaxed by a learned potential and then loosely by DFT, which in a few left the potential's cell as it was.", "The gap in r²SCAN is typically 20 to 30% too narrow, by our tests."], "values": {"formation_energy_eV_per_atom": -1.825, "energy_above_hull_meV_per_atom": 0, "cohesive_energy_eV_per_atom": 5.23, "band_gap_eV": 5.52, "gap_is_direct": false, "least_direct_gap_eV": 6.0, "density_g_per_cm3": 3.63, "volume_Å3_per_atom": 11.42, "magnetic_order": "none", "dimensions_of_bonding": 3, "is_polar": false, "nearest_neighbours_Å": {"B–O": 1.47, "As–O": 1.69}, "neighbours": {"B": "4 O at 1.47 Å", "As": "4 O at 1.69 Å [AsO₄ tetrahedron, angles 107 to 115°]", "O": "1 B at 1.47 Å and 1 As at 1.69 Å (B–O–As 126°)"}, "lowest_mixture_of_other_formulas": [{"formula": "As2O5", "space_group": "P2_12_12_1", "share_of_atoms": 0.583, "formation_energy_eV_per_atom": -1.209, "structure_is_from": "the Materials Project"}, {"formula": "B2O3", "space_group": "P3_121", "share_of_atoms": 0.417, "formation_energy_eV_per_atom": -2.544, "structure_is_from": "the Materials Project"}], "energy_above_that_mixture_meV_per_atom": -60}, "measured": ["Measured at an unlisted temperature: a = 4.458 Å and c = 6.796 Å (Zeitschrift für Physikalische Chemie, Abteilung B: Chemie der Elementarprozesse, Aufbau der Materie 24, 215, 1934; COD 1010300). Cells that old were often given in kX units, and so may be 0.2% too short. The relaxed volume is 1.5% larger. In the measured cell, the relaxed fractional coordinates put every atom within 0.09 Å of its measured place.", "The measured bulk modulus is 49 ± 2 GPa, from lattice parameters under pressure (quoted by Cairns and Goodwin, Physical Chemistry Chemical Physics, 2015).", "Measured: density 3.64 g/cm³ (tetragonal, 298 K).", "Measured: density 3.64 g/cm³.", "Measured: volume 11.26 Å³/atom (diffraction)."], "structure": {"cell": {"a": 4.486, "c": 6.813}, "sites": [["B", "2a", 0, 0, 0], ["As", "2c", 0, 0.5, 0.25], ["O", "8g", 0.1579, 0.2246, 0.1175]], "relaxed_in": "r²SCAN", "before_relaxation": {"source": "a measured one from the Crystallography Open Database", "space_group": "I-4", "cell": {"a": 4.458, "c": 6.796}, "sites": [["B", "2a", 0, 0, 0], ["As", "2c", 0, 0.5, 0.25], ["O", "8g", 0.16, 0.24, 0.11]]}}, "notes_on_the_results": {"notes": ["Through its 4 O, B shares corners with 4 As. Through its 4 O, As shares corners with 4 B.", "The formation energy is relative to α-rhombohedral B, black As (not its usual form) and O₂ molecules.", "An estimate puts this formula's other structure higher. It rests on a stored DFT result in the DFT code's r²SCAN+rVV10, shifted by a fit to the scale of the DFT code's r²SCAN. Only the shift depends on a structure that a learned potential relaxed. The nearest is in space group P3_121, and is estimated to lie about 30 meV per atom higher.", "The relaxed crystal is itself among the listed phases, one from the Materials Project, and the Materials Project or the COD lists a sample in its space group.", "No moments survive from a start with parallel spins.", "The band gap is indirect, from the zone-boundary point k = (0.5, 0, 0.5) to Γ. The least direct gap lies at Γ. Here k is in the reciprocal axes of the conventional cell."]}, "run_times": {"relaxation_and_ground_state": ["r²SCAN single point, 2 runs (6 atoms): 7 s (5×5×5 k-mesh, spin-polarised) and 7 s (576 k-points) on 4 vCPUs (AMD EPYC).", "r²SCAN relaxation (6 atoms, 5×5×5 k-mesh, 6 steps): 8 s on 4 vCPUs (AMD EPYC).", "r²SCAN single point with band energies, 3 runs (6 atoms, 5×5×5 k-mesh): from 4 s (bands at 35 k-points) to 10 s (bands at 128 k-points) on 4 vCPUs, summing to 18 s.", "Together these used 2.7 vCPU-minutes."]}}